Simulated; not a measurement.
{"step": "HCOOH* + O* → HCOO* + OH*", "face": "Mo(321)", "about": "Part of a network of reactions for the thermal atomic layer deposition of Mo on itself. The slab was cut from the crystal at rev-vdW-DF2's lattice (a = 3.149 Å), and is 8.2 Å thick, with its lowest 45% of atoms held. It has narrow (110) terraces, between close-packed steps. In rev-vdW-DF2's tests of this slab with Cl, CO and an adatom, a finer k-mesh than the energies' moved an energy of adsorption by up to 0.02 eV (0.9%), a wider cell (where the site was the same) by 0.010 eV (0.5%), and more held layers by 0.007 eV (0.4%), where the percentages are of those energies' mean size.", "method": "Plane-wave PAW DFT in our DFT code. rev-vdW-DF2 made the structures and vibrations, from starts that learned potentials proposed, and r²SCAN+rVV10, optB88-vdW and RPBE are single points on those structures. optB88-vdW is close kin to rev-vdW-DF2, so their agreement shows little, and RPBE has no dispersion, so it binds large fragments too weakly. A star marks what is adsorbed. Each fragment is alone in its cell on a clean face, where a film that grows is crowded and rough. Energies are electronic, with no zero-point energy unless they say so. The slab is Mo66, with its lowest 30 atoms held, in a cell of 1.11 nm² by 25 Å, with a dipole correction. Its k-mesh is 2×2 shifted for structures and 3×3 for energies, which are extrapolated from a Gaussian smearing of 0.2 eV. Each energy had a search for lower electronic states. rev-vdW-DF2's also tested for a magnet, and the other methods have spin only where it found one. Wavenumbers are with the slab held still, so by the reduced mass the stretch of a bond to one of its atoms is too low, by up to about half where that atom is much the lighter. Reactants and products are each at their lowest found, and apart, from runs that aren't among those timed here. Atoms count as bonded within 1.22 times the sum of their covalent radii plus 0.1 Å, and hollows of different stacking aren't told apart.", "search": "The learned potential PET-MAD began 18 scans and 40 guesses with the bonds half made, and refined the lowest, which it also tried at 24 other places. Another learned potential climbed from 32 copies of the lowest tops. DFT tried 3 of the lowest paths, and a lower one may exist. Moves between sites and conformers are taken to be faster than the step. One calculator jumped between all these structures, which is the likely cause of any warning on its trajectory's energy.", "known_errors": ["Against 15 barriers of small molecules on Ru, Rh, Ir and NiAl, derived from measurements (three are those of functionals that match molecular beams, one of them RPBE), the mean absolute error was 0.41 eV (46% of the mean size) in rev-vdW-DF2, 0.50 (55%) in r²SCAN+rVV10, 0.35 (39%) in optB88-vdW and 0.16 (18%) in RPBE. On average rev-vdW-DF2 put the 7 from the gas 0.56 eV (77%) too low, the 5 splittings on the surface 0.29 eV (31%) too low and the 3 recombinations 0.28 eV (22%) too high. In rev-vdW-DF2, 29 differences between them of over 0.2 eV (0.87 on average) were 58% off, and 86% had the right sign. So rev-vdW-DF2 missed our pass mark (0.2 eV and 25%, with differences under 50% off and 85% right in sign). RPBE met it. Trends between faces are barely tested. No measured case had a halogen, a precursor or a large ligand, or was on Mo or a silicide.", "A random 162 steps were searched again on PET-MAD alone, about three times as hard and from another seed. In rev-vdW-DF2 its top was over 0.1 eV lower (about 14% of a typical barrier) in 24, and that much higher in 11. Only 10 of the lower ones were converged saddles that lead to the products, and those were at most 0.5 eV lower.", "As a test of the program alone, VASP made r²SCAN+rVV10 single points on the same structures for 1099 steps of smaller fragments without spin. Its barriers differed from our DFT code's by a mean 0.004 eV (0.6% of their mean size), and by at most 0.03."], "outcome": "The top is a saddle that was converged on DFT's forces, with a negative curvature along its mode. DFT relaxations from its two sides gave the structures before and after it. Those could stop at 0.05 eV/Å, so either may be a shelf and no true minimum.", "top_above_the_reactants_eV": {"rev-vdW-DF2": 0.16, "r²SCAN+rVV10": 0.24, "optB88-vdW": 0.17, "RPBE": 0.4, "range": "0.24 eV, 99% of their mean size (0.08 eV without RPBE)"}, "reaction_energy_eV": {"rev-vdW-DF2": -0.62, "r²SCAN+rVV10": -0.64, "optB88-vdW": -0.71, "RPBE": -0.82, "range": "0.20 eV, 29% of their mean size (0.09 eV without RPBE)", "signs": "agree"}, "rates": {"about": "By transition-state theory, at kT/h over the highest in free energy of the top and the two sides, with no tunnelling, diffusion or count of equivalent paths. Where two fragments meet, a constant is per site, and is to be multiplied by both coverages. The adsorbate's atoms vibrate harmonically on a rigid slab, with imaginary modes and those under 50 cm⁻¹ raised to that, which understates the entropy of what is loosely bound.", "°C": [200, 300, 400], "forward": {"rev-vdW-DF2_zero_point_change_to_the_top_eV": -0.11, "rev-vdW-DF2_prefactor_over_the_top_at_300_°C_per_s": "1.4e+12", "log10_rate_constant_per_s": {"rev-vdW-DF2": [11.6, 11.7, 11.7], "r²SCAN+rVV10": [10.7, 10.9, 11.1], "optB88-vdW": [11.4, 11.6, 11.6], "RPBE": [9.0, 9.6, 9.9], "range": [2.6, 2.1, 1.8], "range_without_RPBE": [0.9, 0.8, 0.6]}}, "backward": {"rev-vdW-DF2_zero_point_change_to_the_top_eV": -0.12, "rev-vdW-DF2_prefactor_over_the_top_at_300_°C_per_s": "3.5e+11", "log10_rate_constant_per_s": {"rev-vdW-DF2": [4.5, 5.7, 6.5], "r²SCAN+rVV10": [3.5, 4.9, 5.8], "optB88-vdW": [3.5, 4.8, 5.8], "RPBE": [-0.1, 1.9, 3.3], "range": [4.6, 3.8, 3.2], "range_without_RPBE": [1.0, 0.9, 0.7]}}}, "in_rev-vdW-DF2": {"apart": {"HCOOH*": "O to 1 Mo (×2); C to 2 Mo", "O*": "O to 3 Mo", "OH*": "O to 2 Mo", "HCOO*": "O to 1 Mo (×2)"}, "along_the_path": {"before": {"eV_against_the_top_on_the_structures_mesh": -0.16, "parting_O4–H5_Å": 1.01, "forming_H5–O6_Å": 1.78, "bonded": "O to 1 Mo (×2); C to 2 Mo; O to 3 Mo"}, "top": {"eV_against_the_top_on_the_structures_mesh": 0.0, "parting_O4–H5_Å": 1.26, "forming_H5–O6_Å": 1.2, "bonded": "O to 1 Mo (×2); C to 2 Mo; O to 3 Mo"}, "after": {"eV_against_the_top_on_the_structures_mesh": -0.12, "parting_O4–H5_Å": 2.04, "forming_H5–O6_Å": 0.99, "bonded": "O to 1 Mo (×2); C to 2 Mo; O to 3 Mo"}}, "at_the_top": {"bonds_to_the_slab_Å": {"O1–Mo(s)": [1.99], "C2–Mo(s)": [2.3, 2.35], "O4–Mo(s)": [2.13], "O6–Mo(s)": [2.06, 2.13, 2.19]}, "own_bonds_Å": {"O1–C2": 1.35, "C2–H3": 1.1, "C2–O4": 1.4, "O4–H5": 1.26, "H5–O6": 1.2}, "bader_charge_e": -1.79, "bader_charges_e": {"O1": -1.05, "C2": 0.81, "H3": 0.06, "O4": -1.06, "H5": 0.62, "O6": -1.17}, "work_function_eV": {"clean": 4.45, "with_it": 4.57}, "d_band_centre_of_the_bonded_atoms_when_clean_eV": -0.19, "largest_move_of_a_slab_atom_Å": 0.14, "wavenumbers_cm-1": "970i 128 174 262 327 342 393 417 510 567 657 876 1047 1117 1263 1286 1344 2973", "structure_Å": "O1 0.00 0.00 1.95; C2 -1.20 0.61 1.96; H3 -1.89 0.29 2.76; O4 -1.24 1.99 1.75; H5 -0.20 2.40 1.17; O6 0.58 2.77 0.33; Mo(s) -0.44 -0.65 0.13; Mo(s) -2.38 1.27 0.11; Mo(s) -0.46 2.00 -1.43; Mo(s) 0.51 4.56 -0.70; Mo(s) 2.45 2.55 -0.67"}}, "run_times": ["a search for a fragment's poses with the learned potential PET-MAD (71 atoms): 361 s on 16 vCPUs (Intel Xeon).", "a search for a step's saddles with the learned potential PET-MAD (72 atoms): 1,064 s on 16 vCPUs (AMD EPYC).", "rev-vdW-DF2 search for a saddle and its ends in our DFT code, with the learned potential PET-MAD choosing the steps (72 atoms): 701 s on 16 vCPUs (AMD EPYC).", "rev-vdW-DF2 relaxation of a slab in our DFT code (66 atoms): 29 s on 16 vCPUs (AMD EPYC).", "rev-vdW-DF2 single point on a slab in our DFT code, with a search for lower electronic states, 3 runs (66 to 72 atoms): 16 to 308 s each on 16 vCPUs (AMD EPYC).", "r²SCAN+rVV10 single point on a slab in our DFT code, with a search for lower electronic states, 2 runs (66 to 72 atoms): 117 to 177 s each on 16 vCPUs (AMD EPYC).", "optB88-vdW single point on a slab in our DFT code, with a search for lower electronic states, 2 runs (66 to 72 atoms): 36 to 91 s each on 16 vCPUs (AMD EPYC).", "RPBE single point on a slab in our DFT code, with a search for lower electronic states, 2 runs (66 to 72 atoms): 34 to 46 s each on 16 vCPUs (AMD EPYC).", "searches for saddles and their ends with a learned potential, and not DFT (72 atoms): 10 s on one shared H100.", "rev-vdW-DF2 force constants of an adsorbate by finite differences in our DFT code (72 atoms): 490 s on 16 vCPUs (AMD EPYC)."]}